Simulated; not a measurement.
{"series": "Crystals of Zr with 2 ligands bound by 1 C, 1 ligand bound by 2 N, 1 ligand bound by 5 C", "what_changes": "the ligands, or the crystal's form", "about": "These values are gathered from the members' own records, and the series may have further members that aren't given here. A pair of members is compared in the methods that have both. The methods disagree on it if two put it in opposite orders, each by more than any stated margin, and it's otherwise too close to tell if one is within that margin. Signs are counted likewise. A percentage is null where the mean size is within the margin. Agreement between methods doesn't show that they're right.", "quantities": [{"quantity": "the static energy of sublimation, in kJ/mol", "methods_and_checks": ["Plane-wave PAW DFT in VASP 6.6.1, at 520 eV, without spin–orbit coupling. rev-vdW-DF2 relaxed the crystal, with its cell and in its starting symmetry unless a mode at Γ proved clearly unstable, and the free molecule. r²SCAN-D4, r²SCAN+rVV10 and, in all but the dearest crystals, PBE0-D4 are single points on those structures. The compound is taken to stay this crystal and to evaporate whole: melting, other crystal forms, the loss of a ligand and decomposition weren't calculated, so a value doesn't show that it can be sublimed. In a check against measurements, rev-vdW-DF2 met our marks for enthalpies and temperatures, but missed our mark for changes between like compounds. They're mostly halides, carbonyls, cyclopentadienyls and β-diketonates, with no amide or alkoxide. Some vibrations, single points and gases' shapes were redone after its first scores. On 69 measured crystals the enthalpy's mean error was 13% in rev-vdW-DF2, 13% in r²SCAN-D4, 19% in r²SCAN+rVV10 and 11% in PBE0-D4, with biases of +8%, +3%, +17% and +3%. Part of that is the measurements', as two of one compound differ by 13% on average, in the 39 that have several. In rev-vdW-DF2 the change between 92 like pairs was off by 14 kJ/mol (81% of its mean size), with the right sign in 40 of the 53 changes of 10 kJ/mol or more. On 29, the kelvins at which a measured pressure is reached were off by 8%, 12%, 8% and 12%, in that order of methods, and the pressures by a mean 1.0, 1.6, 1.0 and 1.7 powers of ten. For the 16 metal-organics, hypothetical packings included, log10 of the calculated pressure over the measured one averaged +1.2, +1.9, +0.1 and +2.4, and 9 M(acac)3's entropies of sublimation were 12 to 20% too high, which r²SCAN+rVV10's high enthalpies offset. Hypothetical packings were off by 24% in 25 enthalpies and 15% in 6 temperatures, in rev-vdW-DF2. The worst temperature, ZrBr4's, was off by -44%."], "members": [{"member": "Zr(C5Me5)(C7H15N2)(Me)2 (C5Me5 is Cc1c(C)c(C)[c-](C)c1C; C7H15N2 is CCN=C[N-]C(C)(C)C; Me is [CH3-]) in P2_1/c, COD 4063033", "rev-vdW-DF2": 132.2, "r²SCAN-D4": 114.8, "r²SCAN+rVV10": 137.9, "PBE0-D4": 104.2}, {"member": "Zr(C11H23N2)(C5Me5)(Me)2 (C11H23N2 is CCN=C([N-]C(C)(C)C)C(C)(C)C; C5Me5 is Cc1c(C)c(C)[c-](C)c1C; Me is [CH3-]) in P2_1/c, COD 4063034", "rev-vdW-DF2": 136.5, "r²SCAN-D4": 116.3, "r²SCAN+rVV10": 140.1, "PBE0-D4": 107.7}], "agreement": {"margin": 2.0, "all methods": {"on_each_member's_sign": {"agree": 2, "disagree": 0}, "on_each_pair's_order": {"agree": 0, "disagree": 0, "too_close_to_tell": 1}}, "r²SCAN-D4 against rev-vdW-DF2": {"on_each_member's_sign": {"agree": 2, "disagree": 0}, "on_each_pair's_order": {"agree": 0, "disagree": 0, "too_close_to_tell": 1}, "mean_difference": -18.8, "mean_absolute_difference_as_percent_of_the_mean_size": 14.0, "mean_absolute_difference_in_changes_between_members_as_percent_of_their_mean_size": 65.1}, "r²SCAN+rVV10 against rev-vdW-DF2": {"on_each_member's_sign": {"agree": 2, "disagree": 0}, "on_each_pair's_order": {"agree": 1, "disagree": 0}, "mean_difference": 4.65, "mean_absolute_difference_as_percent_of_the_mean_size": 3.5, "mean_absolute_difference_in_changes_between_members_as_percent_of_their_mean_size": 48.8}, "PBE0-D4 against rev-vdW-DF2": {"on_each_member's_sign": {"agree": 2, "disagree": 0}, "on_each_pair's_order": {"agree": 1, "disagree": 0}, "mean_difference": -28.4, "mean_absolute_difference_as_percent_of_the_mean_size": 21.1, "mean_absolute_difference_in_changes_between_members_as_percent_of_their_mean_size": 18.6}}}]}